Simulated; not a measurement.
{"material": "amorphous Al₀.₇Hf₀.₃O₁N₀.₄₃ on 4H-SiC", "family": "amorphous insulators on GaN and silicon carbide", "design": {"channel": "4H-SiC", "host": "Al", "guest": "Hf", "share": 0.3, "nitrogen": 0.3}, "what": "one periodic stack of amorphous Al₀.₇Hf₀.₃O₁N₀.₄₃ and 4H-SiC(0001), with two interfaces", "formula": "Al33Hf14C120H24N23O55Si120", "method": "Quenched from the melt with the learned potential PET-MAD, and partly relaxed in r²SCAN with the channel's inner planes held. The barriers use this stack's line-up, HSE06 edges for the channel, and dielectric-dependent PBE0 edges for the vibrating glass. The channel is two mirrored halves, whose backs are capped with hydrogen and face each other across a gap.", "check_against_measurements": {"summary": "Barriers for holes were compared with 18 photoemission values from three groups, mostly of simple oxides on GaN. A change of insulator within one group's values was 0.63 eV off, against 1.03 eV for predicting no change, but among the metal oxides alone it was hardly better than predicting no change. Barriers for electrons failed the same check (1.6 eV off, no better than no change), and oxynitrides, the interface's own dipole and the other properties are unchecked.", "properties": {"barrier for holes": {"bar": "missed, with an error in a change of 0.63 eV, where 0.5 was allowed and predicting no change gives 1.03", "least_change_taken_as_resolved": "0.65 eV"}}, "failed": {"barrier for electrons": "an error in a change of 1.63 eV, against a bar of 0.50 and 1.60 for predicting no change"}}, "known_limit": "Against 12 measured cases on GaN and SiC, ten of this method's conduction edges were within about 0.8 eV, as often high as low. MgO's was about 3 eV too low, and that of an oxide of Al and Ti 1.5 eV too high. So a change in the barrier for electrons between insulators was no better than predicting none.", "caveats": ["By our own rule, a cell is partly crystallised if its cations' strongest Bragg peak is over half a perfect crystal's. Glassy ones have 0.15 to 0.4 of it, and some lie between.", "The hybrid's gaps of these glasses can miss those of real films by about 2 eV either way. Silica's is 9.9 eV against a measured 8.9 (Afanas'ev and Stesmans, 2000), and MgO's barriers on GaN are 2.3 eV for holes and 0.1 for electrons, against a measured 1.2 and 2.8 (Supardan and colleagues, 2019)."], "against_photoemission": "This very pair wasn't compared. In the check's Al₂Hf₂O₇ on 4H-SiC, the insulator's conduction edge over the channel's valence edge is 0.24 eV below one group's measured value, and the barrier for holes is 1.01 eV above one group's measured value. Nitrogen moves the valence edge, and this design may miss by another amount.", "quench_ps": 13.8, "partly_crystallised": false, "strongest_bragg_peak_of_the_cations": 0.299, "barriers_ev": {"electrons": 0.349, "holes": 1.578}, "r2scan_gap_at_one_k_point_ev": 2.506, "largest_force_left_ev_angstrom": 0.105, "structure_from_learned_potential": {"lattice_angstrom": [[9.228, 5.328, 0.0], [-9.228, 5.328, 0.0], [0.0, 0.0, 45.129]], "sites_fractional": [["Si", 0.0031, 0.5048, 0.608], ["Si", 0.1715, 0.8359, 0.6099], ["Si", 0.001, 0.0075, 0.6061], ["Si", 0.1718, 0.3369, 0.6088], ["Si", 0.333, 0.6686, 0.6076], ["Si", 0.3421, 0.1724, 0.6078], ["Si", 0.5036, 0.5033, 0.6067], ["Si", 0.6707, 0.8344, 0.6076], ["Si", 0.5029, 0.0028, 0.6074], ["Si", 0.6707, 0.3377, 0.607], ["Si", 0.8348, 0.6683, 0.6057], ["Si", 0.8332, 0.1722, 0.6057], ["C", 0.1687, 0.6701, 0.5932], ["C", 0.3357, 0.0026, 0.5943], ["C", 0.1732, 0.1715, 0.5941], ["C", 0.3354, 0.5025, 0.594], ["C", 0.5022, 0.835, 0.5945], ["C", 0.5044, 0.3371, 0.593], ["C", 0.6693, 0.6688, 0.5922], ["C", 0.8329, 0.0034, 0.5927], ["C", 0.6663, 0.1694, 0.5928], ["C", 0.8361, 0.5021, 0.5931], ["C", 0.0037, 0.838, 0.5946], ["C", 0.0051, 0.3374, 0.5937], ["Si", 0.1669, 0.6673, 0.5518], ["Si", 0.3333, 0.0001, 0.552], ["Si", 0.1682, 0.1679, 0.5517], ["Si", 0.333, 0.5002, 0.5518], ["Si", 0.5001, 0.8335, 0.5519], ["Si", 0.5008, 0.3338, 0.5513], ["Si", 0.667, 0.6669, 0.551], ["Si", 0.8328, 0.0002, 0.5512], ["Si", 0.6662, 0.167, 0.5512], ["Si", 0.8337, 0.5, 0.5513], ["Si", 0.001, 0.8342, 0.5519], ["Si", 0.0016, 0.3345, 0.5517], ["C", 0.1667, 0.5, 0.5376], ["C", 0.3333, 0.8333, 0.5376], ["C", 0.1667, 1.0, 0.5376], ["C", 0.3333, 0.3333, 0.5376], ["C", 0.5, 0.6667, 0.5376], ["C", 0.5, 0.1667, 0.5376], ["C", 0.6667, 0.5, 0.5376], ["C", 0.8333, 0.8333, 0.5376], ["C", 0.6667, 1.0, 0.5376], ["C", 0.8333, 0.3333, 0.5376], ["C", 0.0, 0.6667, 0.5376], ["C", 0.0, 0.1667, 0.5376], ["Si", 0.1667, 0.5, 0.4957], ["Si", 0.3333, 0.8333, 0.4957], ["Si", 0.1667, 1.0, 0.4957], ["Si", 0.3333, 0.3333, 0.4957], ["Si", 0.5, 0.6667, 0.4957], ["Si", 0.5, 0.1667, 0.4957], ["Si", 0.6667, 0.5, 0.4957], ["Si", 0.8333, 0.8333, 0.4957], ["Si", 0.6667, 1.0, 0.4957], ["Si", 0.8333, 0.3333, 0.4957], ["Si", 0.0, 0.6667, 0.4957], ["Si", 0.0, 0.1667, 0.4957], ["C", 0.1667, 0.6667, 0.4817], ["C", 0.3333, 0.0, 0.4817], ["C", 0.1667, 0.1667, 0.4817], ["C", 0.3333, 0.5, 0.4817], ["C", 0.5, 0.8333, 0.4817], ["C", 0.5, 0.3333, 0.4817], ["C", 0.6667, 0.6667, 0.4817], ["C", 0.8333, 0.0, 0.4817], ["C", 0.6667, 0.1667, 0.4817], ["C", 0.8333, 0.5, 0.4817], ["C", 0.0, 0.8333, 0.4817], ["C", 0.0, 0.3333, 0.4817], ["Si", 0.1667, 0.6667, 0.4399], ["Si", 0.3333, 0.0, 0.4399], ["Si", 0.1667, 0.1667, 0.4399], ["Si", 0.3333, 0.5, 0.4399], ["Si", 0.5, 0.8333, 0.4399], ["Si", 0.5, 0.3333, 0.4399], ["Si", 0.6667, 0.6667, 0.4399], ["Si", 0.8333, 0.0, 0.4399], ["Si", 0.6667, 0.1667, 0.4399], ["Si", 0.8333, 0.5, 0.4399], ["Si", 0.0, 0.8333, 0.4399], ["Si", 0.0, 0.3333, 0.4399], ["C", 1.0, 0.5, 0.426], ["C", 0.1667, 0.8333, 0.426], ["C", 0.0, 0.0, 0.426], ["C", 0.1667, 0.3333, 0.426], ["C", 0.3333, 0.6667, 0.426], ["C", 0.3333, 0.1667, 0.426], ["C", 0.5, 0.5, 0.426], ["C", 0.6667, 0.8333, 0.426], ["C", 0.5, 1.0, 0.426], ["C", 0.6667, 0.3333, 0.426], ["C", 0.8333, 0.6667, 0.426], ["C", 0.8333, 0.1667, 0.426], ["Si", 1.0, 0.5, 0.3841], ["Si", 0.1667, 0.8333, 0.3841], ["Si", 0.0, 0.0, 0.3841], ["Si", 0.1667, 0.3333, 0.3841], ["Si", 0.3333, 0.6667, 0.3841], ["Si", 0.3333, 0.1667, 0.3841], ["Si", 0.5, 0.5, 0.3841], ["Si", 0.6667, 0.8333, 0.3841], ["Si", 0.5, 1.0, 0.3841], ["Si", 0.6667, 0.3333, 0.3841], ["Si", 0.8333, 0.6667, 0.3841], ["Si", 0.8333, 0.1667, 0.3841], ["C", 0.1667, 0.6667, 0.3701], ["C", 0.3333, 0.0, 0.3701], ["C", 0.1667, 0.1667, 0.3701], ["C", 0.3333, 0.5, 0.3701], ["C", 0.5, 0.8333, 0.3701], ["C", 0.5, 0.3333, 0.3701], ["C", 0.6667, 0.6667, 0.3701], ["C", 0.8333, 0.0, 0.3701], ["C", 0.6667, 0.1667, 0.3701], ["C", 0.8333, 0.5, 0.3701], ["C", 0.0, 0.8333, 0.3701], ["C", 0.0, 0.3333, 0.3701], ["H", 0.1667, 0.6667, 0.3464], ["H", 0.3333, 0.0, 0.3464], ["H", 0.1667, 0.1667, 0.3464], ["H", 0.3333, 0.5, 0.3464], ["H", 0.5, 0.8333, 0.3464], ["H", 0.5, 0.3333, 0.3464], ["H", 0.6667, 0.6667, 0.3464], ["H", 0.8333, 0.0, 0.3464], ["H", 0.6667, 0.1667, 0.3464], ["H", 0.8333, 0.5, 0.3464], ["H", 0.0, 0.8333, 0.3464], ["H", 0.0, 0.3333, 0.3464], ["Si", 0.998, 0.5032, 0.0011], ["Si", 0.1586, 0.8325, 0.9968], ["Si", 0.9986, 0.005, 0.9992], ["Si", 0.1655, 0.3336, 0.0014], ["Si", 0.3276, 0.6668, 0.9989], ["Si", 0.3302, 0.1656, 1.0], ["Si", 0.4959, 0.5018, 0.9986], ["Si", 0.6617, 0.8359, 0.9994], ["Si", 0.4959, 0.9984, 0.0011], ["Si", 0.6664, 0.3348, 0.9994], ["Si", 0.8287, 0.6701, 0.0007], ["Si", 0.8341, 0.1689, 0.0004], ["C", 0.1644, 0.6707, 0.0133], ["C", 0.3285, 0.9981, 0.0132], ["C", 0.1658, 0.1679, 0.0146], ["C", 0.3314, 0.5019, 0.0137], ["C", 0.4964, 0.8329, 0.0139], ["C", 0.4989, 0.3349, 0.0128], ["C", 0.6614, 0.6683, 0.0133], ["C", 0.8293, 0.9999, 0.0135], ["C", 0.6643, 0.1674, 0.0134], ["C", 0.829, 0.502, 0.0139], ["C", 0.9968, 0.835, 0.0135], ["C", 0.9997, 0.3356, 0.0146], ["Si", 0.1666, 0.6681, 0.0553], ["Si", 0.3318, 0.999, 0.0554], ["Si", 0.1665, 0.1666, 0.056], ["Si", 0.3332, 0.5004, 0.0556], ["Si", 0.4994, 0.833, 0.0558], ["Si", 0.4999, 0.3338, 0.0553], ["Si", 0.6656, 0.6671, 0.0556], ["Si", 0.8325, 0.9995, 0.0555], ["Si", 0.6662, 0.1669, 0.0557], ["Si", 0.8324, 0.5004, 0.0558], ["Si", 0.0, 0.8337, 0.0553], ["Si", 0.0004, 0.3337, 0.0561], ["C", 0.1667, 0.5, 0.0696], ["C", 0.3333, 0.8333, 0.0696], ["C", 0.1667, 1.0, 0.0696], ["C", 0.3333, 0.3333, 0.0696], ["C", 0.5, 0.6667, 0.0696], ["C", 0.5, 0.1667, 0.0696], ["C", 0.6667, 0.5, 0.0696], ["C", 0.8333, 0.8333, 0.0696], ["C", 0.6667, 1.0, 0.0696], ["C", 0.8333, 0.3333, 0.0696], ["C", 0.0, 0.6667, 0.0696], ["C", 0.0, 0.1667, 0.0696], ["Si", 0.1667, 0.5, 0.1116], ["Si", 0.3333, 0.8333, 0.1116], ["Si", 0.1667, 1.0, 0.1116], ["Si", 0.3333, 0.3333, 0.1116], ["Si", 0.5, 0.6667, 0.1116], ["Si", 0.5, 0.1667, 0.1116], ["Si", 0.6667, 0.5, 0.1116], ["Si", 0.8333, 0.8333, 0.1116], ["Si", 0.6667, 1.0, 0.1116], ["Si", 0.8333, 0.3333, 0.1116], ["Si", 0.0, 0.6667, 0.1116], ["Si", 0.0, 0.1667, 0.1116], ["C", 0.1667, 0.6667, 0.1256], ["C", 0.3333, 0.0, 0.1256], ["C", 0.1667, 0.1667, 0.1256], ["C", 0.3333, 0.5, 0.1256], ["C", 0.5, 0.8333, 0.1256], ["C", 0.5, 0.3333, 0.1256], ["C", 0.6667, 0.6667, 0.1256], ["C", 0.8333, 0.0, 0.1256], ["C", 0.6667, 0.1667, 0.1256], ["C", 0.8333, 0.5, 0.1256], ["C", 0.0, 0.8333, 0.1256], ["C", 0.0, 0.3333, 0.1256], ["Si", 0.1667, 0.6667, 0.1674], ["Si", 0.3333, 0.0, 0.1674], ["Si", 0.1667, 0.1667, 0.1674], ["Si", 0.3333, 0.5, 0.1674], ["Si", 0.5, 0.8333, 0.1674], ["Si", 0.5, 0.3333, 0.1674], ["Si", 0.6667, 0.6667, 0.1674], ["Si", 0.8333, 0.0, 0.1674], ["Si", 0.6667, 0.1667, 0.1674], ["Si", 0.8333, 0.5, 0.1674], ["Si", 0.0, 0.8333, 0.1674], ["Si", 0.0, 0.3333, 0.1674], ["C", 1.0, 0.5, 0.1812], ["C", 0.1667, 0.8333, 0.1812], ["C", 0.0, 0.0, 0.1812], ["C", 0.1667, 0.3333, 0.1812], ["C", 0.3333, 0.6667, 0.1812], ["C", 0.3333, 0.1667, 0.1812], ["C", 0.5, 0.5, 0.1812], ["C", 0.6667, 0.8333, 0.1812], ["C", 0.5, 1.0, 0.1812], ["C", 0.6667, 0.3333, 0.1812], ["C", 0.8333, 0.6667, 0.1812], ["C", 0.8333, 0.1667, 0.1812], ["Si", 1.0, 0.5, 0.2232], ["Si", 0.1667, 0.8333, 0.2232], ["Si", 0.0, 0.0, 0.2232], ["Si", 0.1667, 0.3333, 0.2232], ["Si", 0.3333, 0.6667, 0.2232], ["Si", 0.3333, 0.1667, 0.2232], ["Si", 0.5, 0.5, 0.2232], ["Si", 0.6667, 0.8333, 0.2232], ["Si", 0.5, 1.0, 0.2232], ["Si", 0.6667, 0.3333, 0.2232], ["Si", 0.8333, 0.6667, 0.2232], ["Si", 0.8333, 0.1667, 0.2232], ["C", 0.1667, 0.6667, 0.2371], ["C", 0.3333, 0.0, 0.2371], ["C", 0.1667, 0.1667, 0.2371], ["C", 0.3333, 0.5, 0.2371], ["C", 0.5, 0.8333, 0.2371], ["C", 0.5, 0.3333, 0.2371], ["C", 0.6667, 0.6667, 0.2371], ["C", 0.8333, 0.0, 0.2371], ["C", 0.6667, 0.1667, 0.2371], ["C", 0.8333, 0.5, 0.2371], ["C", 0.0, 0.8333, 0.2371], ["C", 0.0, 0.3333, 0.2371], ["H", 0.1667, 0.6667, 0.2609], ["H", 0.3333, 0.0, 0.2609], ["H", 0.1667, 0.1667, 0.2609], ["H", 0.3333, 0.5, 0.2609], ["H", 0.5, 0.8333, 0.2609], ["H", 0.5, 0.3333, 0.2609], ["H", 0.6667, 0.6667, 0.2609], ["H", 0.8333, 0.0, 0.2609], ["H", 0.6667, 0.1667, 0.2609], ["H", 0.8333, 0.5, 0.2609], ["H", 0.0, 0.8333, 0.2609], ["H", 0.0, 0.3333, 0.2609], ["O", 0.6253, 0.4539, 0.7476], ["N", 0.0056, 0.015, 0.9619], ["N", 0.9184, 0.4328, 0.7514], ["N", 0.0009, 0.5118, 0.6461], ["Hf", 0.5778, 0.0384, 0.8065], ["O", 0.6067, 0.6494, 0.7966], ["Al", 0.1616, 0.5025, 0.6645], ["Al", 0.9942, 0.6856, 0.6641], ["O", 0.1096, 0.6673, 0.8136], ["O", 0.7304, 0.1836, 0.9104], ["O", 0.641, 0.5084, 0.9086], ["O", 0.8324, 0.1875, 0.6417], ["O", 0.1411, 0.6766, 0.8762], ["O", 0.3658, 0.8713, 0.8434], ["Al", 0.8073, 0.0269, 0.8379], ["O", 0.8906, 0.4807, 0.9023], ["Al", 0.2758, 0.5664, 0.7343], ["Al", 0.2921, 0.2712, 0.6697], ["N", 0.6839, 0.2308, 0.6944], ["O", 0.1623, 0.1021, 0.6882], ["O", 0.3294, 0.2775, 0.855], ["O", 0.1879, 0.8067, 0.708], ["O", 0.7149, 0.8648, 0.7506], ["Al", 0.7663, 0.5061, 0.882], ["Hf", 0.7038, 0.2983, 0.7392], ["O", 0.6439, 0.3328, 0.8674], ["O", 0.9877, 0.1073, 0.8543], ["Al", 0.4843, 0.8232, 0.942], ["Al", 0.6058, 0.7761, 0.7181], ["Hf", 0.0498, 0.9085, 0.7727], ["O", 0.2472, 0.6058, 0.6972], ["N", 0.2494, 0.9513, 0.793], ["O", 0.5632, 0.8946, 0.6992], ["Al", 0.5227, 0.4977, 0.7212], ["O", 0.6781, 0.8174, 0.6433], ["O", 0.6716, 0.3343, 0.9617], ["Al", 0.2755, 0.7881, 0.7875], ["N", 0.4319, 0.8983, 0.9081], ["O", 0.32, 0.6632, 0.6443], ["Al", 0.8329, 0.0462, 0.7648], ["Hf", 0.1457, 0.3335, 0.8455], ["O", 0.8417, 0.1826, 0.9648], ["N", 0.8624, 0.6642, 0.857], ["N", 0.804, 0.155, 0.7376], ["N", 0.1449, 0.8378, 0.9579], ["O", 0.129, 0.9095, 0.8527], ["N", 0.4661, 0.8409, 0.7888], ["O", 0.1753, 0.327, 0.9643], ["Al", 0.2883, 0.1917, 0.89], ["O", 0.5503, 0.1609, 0.7699], ["O", 0.6429, 0.8303, 0.9615], ["O", 0.9086, 0.8011, 0.8027], ["N", 0.6678, 0.6603, 0.6997], ["Hf", 0.3566, 0.7437, 0.8755], ["N", 0.4264, 0.1591, 0.9054], ["Al", 0.1636, 0.1651, 0.9446], ["O", 0.7679, 0.8467, 0.848], ["Hf", 0.5776, 0.1167, 0.8835], ["Al", 0.5555, 0.7487, 0.774], ["N", 0.3327, 0.1639, 0.9614], ["O", 0.5148, 0.5109, 0.6427], ["Hf", 0.2932, 0.4991, 0.9343], ["Al", 0.7533, 0.6877, 0.8245], ["O", 0.4861, 0.9796, 0.9639], ["O", 0.9606, 0.8207, 0.6878], ["O", 0.2711, 0.5234, 0.8706], ["Al", 0.0487, 0.6403, 0.7298], ["O", 0.2317, 0.0435, 0.7427], ["Hf", 0.0478, 0.486, 0.789], ["N", 0.9028, 0.5569, 0.6974], ["O", 0.6734, 0.3315, 0.644], ["N", 0.1715, 0.336, 0.6488], ["N", 0.4983, 0.5047, 0.9596], ["O", 0.6551, 0.0388, 0.8513], ["N", 0.7768, 0.0683, 0.8007], ["O", 0.8674, 0.8095, 0.9134], ["O", 0.3714, 0.1957, 0.6446], ["O", 0.9945, 0.0376, 0.6415], ["O", 0.5011, 0.0095, 0.6441], ["Al", 0.8406, 0.6786, 0.712], ["O", 0.8247, 0.6895, 0.9637], ["Al", 0.3652, 0.1296, 0.7707], ["Hf", 0.8769, 0.3407, 0.9373], ["N", 0.1885, 0.6445, 0.7586], ["Al", 0.6649, 0.6596, 0.6589], ["Al", 0.2912, 0.9812, 0.8325], ["O", 0.9943, 0.3457, 0.6889], ["Al", 0.5307, 0.172, 0.6657], ["N", 0.3619, 0.296, 0.7794], ["Al", 0.9817, 0.8471, 0.9469], ["Al", 0.1842, 0.2775, 0.7726], ["Al", 0.0445, 0.4881, 0.8849], ["Al", 0.541, 0.4608, 0.7838], ["O", 0.4877, 0.6828, 0.9136], ["O", 0.0233, 0.0876, 0.7678], ["N", 0.1411, 0.3695, 0.8024], ["N", 0.4637, 0.6201, 0.7412], ["Al", 0.0478, 0.7125, 0.8468], ["O", 0.2987, 0.316, 0.9174], ["O", 0.0823, 0.4138, 0.9167], ["Hf", 0.5061, 0.331, 0.9373], ["N", 0.1734, 0.8255, 0.6477], ["Hf", 0.6591, 0.6737, 0.9337], ["Hf", 0.338, 0.8337, 0.6755], ["Hf", 0.3322, 0.9844, 0.9373], ["Al", 0.5102, 0.316, 0.8417], ["Al", 0.7191, 0.0737, 0.7016], ["O", 0.8276, 0.6616, 0.6428], ["O", 0.9588, 0.7403, 0.744], ["Al", 0.8404, 0.3885, 0.6724], ["O", 0.1227, 0.0517, 0.9048], ["N", 0.3298, 0.6654, 0.9611], ["Al", 0.9823, 0.9818, 0.6778], ["O", 0.3945, 0.0438, 0.6902], ["O", 0.4643, 0.1369, 0.8325], ["O", 0.6229, 0.4574, 0.8181], ["O", 0.4065, 0.3629, 0.6983], ["O", 0.876, 0.0577, 0.6884], ["Al", 0.9757, 0.3174, 0.7285], ["Hf", 0.9517, 0.9013, 0.8736], ["Al", 0.228, 0.9948, 0.7063], ["O", 0.155, 0.3701, 0.7407], ["O", 0.9843, 0.4994, 0.9657], ["O", 0.9947, 0.3859, 0.8523], ["Al", 0.9777, 0.2054, 0.6621]]}, "structure_after_r2scan": {"lattice_angstrom": [[9.228, 5.328, 0.0], [-9.228, 5.328, 0.0], [0.0, 0.0, 45.129]], "sites_fractional": [["Si", 0.0035, 0.5008, 0.6078], ["Si", 0.172, 0.8327, 0.6099], ["Si", 0.0009, 0.0039, 0.6059], ["Si", 0.1719, 0.3328, 0.6084], ["Si", 0.3333, 0.6653, 0.6074], ["Si", 0.3422, 0.169, 0.6075], ["Si", 0.504, 0.5005, 0.6067], ["Si", 0.6708, 0.8313, 0.6078], ["Si", 0.503, 0.9995, 0.6074], ["Si", 0.6702, 0.3343, 0.6074], ["Si", 0.8359, 0.6663, 0.6058], ["Si", 0.8333, 0.1694, 0.6058], ["C", 0.169, 0.6671, 0.5932], ["C", 0.3362, 1.0, 0.5942], ["C", 0.1729, 0.1678, 0.594], ["C", 0.3358, 0.4998, 0.5939], ["C", 0.5026, 0.8323, 0.5946], ["C", 0.5045, 0.3346, 0.5931], ["C", 0.67, 0.6664, 0.5924], ["C", 0.8329, 0.0009, 0.5929], ["C", 0.6666, 0.1669, 0.593], ["C", 0.8362, 0.4996, 0.5934], ["C", 0.0039, 0.8356, 0.5946], ["C", 0.0049, 0.3341, 0.5935], ["Si", 0.1669, 0.6667, 0.5518], ["Si", 0.3333, 0.9996, 0.552], ["Si", 0.1682, 0.1673, 0.5517], ["Si", 0.3331, 0.4997, 0.5518], ["Si", 0.5003, 0.8331, 0.552], ["Si", 0.501, 0.3335, 0.5514], ["Si", 0.6672, 0.6665, 0.5511], ["Si", 0.8325, 0.9997, 0.5513], ["Si", 0.6661, 0.1665, 0.5513], ["Si", 0.8336, 0.4995, 0.5515], ["Si", 0.0011, 0.8337, 0.5519], ["Si", 0.0016, 0.334, 0.5517], ["C", 0.1667, 0.5, 0.5376], ["C", 0.3333, 0.8333, 0.5376], ["C", 0.1667, 1.0, 0.5376], ["C", 0.3333, 0.3333, 0.5376], ["C", 0.5, 0.6667, 0.5376], ["C", 0.5, 0.1667, 0.5376], ["C", 0.6667, 0.5, 0.5376], ["C", 0.8333, 0.8333, 0.5376], ["C", 0.6667, 1.0, 0.5376], ["C", 0.8333, 0.3333, 0.5376], ["C", 0.0, 0.6667, 0.5376], ["C", 0.0, 0.1667, 0.5376], ["Si", 0.1667, 0.5, 0.4957], ["Si", 0.3333, 0.8333, 0.4957], ["Si", 0.1667, 1.0, 0.4957], ["Si", 0.3333, 0.3333, 0.4957], ["Si", 0.5, 0.6667, 0.4957], ["Si", 0.5, 0.1667, 0.4957], ["Si", 0.6667, 0.5, 0.4957], ["Si", 0.8333, 0.8333, 0.4957], ["Si", 0.6667, 1.0, 0.4957], ["Si", 0.8333, 0.3333, 0.4957], ["Si", 0.0, 0.6667, 0.4957], ["Si", 0.0, 0.1667, 0.4957], ["C", 0.1667, 0.6667, 0.4817], ["C", 0.3333, 0.0, 0.4817], ["C", 0.1667, 0.1667, 0.4817], ["C", 0.3333, 0.5, 0.4817], ["C", 0.5, 0.8333, 0.4817], ["C", 0.5, 0.3333, 0.4817], ["C", 0.6667, 0.6667, 0.4817], ["C", 0.8333, 0.0, 0.4817], ["C", 0.6667, 0.1667, 0.4817], ["C", 0.8333, 0.5, 0.4817], ["C", 0.0, 0.8333, 0.4817], ["C", 0.0, 0.3333, 0.4817], ["Si", 0.1667, 0.6667, 0.4399], ["Si", 0.3333, 0.0, 0.4399], ["Si", 0.1667, 0.1667, 0.4399], ["Si", 0.3333, 0.5, 0.4399], ["Si", 0.5, 0.8333, 0.4399], ["Si", 0.5, 0.3333, 0.4399], ["Si", 0.6667, 0.6667, 0.4399], ["Si", 0.8333, 0.0, 0.4399], ["Si", 0.6667, 0.1667, 0.4399], ["Si", 0.8333, 0.5, 0.4399], ["Si", 0.0, 0.8333, 0.4399], ["Si", 0.0, 0.3333, 0.4399], ["C", 1.0, 0.5, 0.426], ["C", 0.1667, 0.8333, 0.426], ["C", 0.0, 0.0, 0.426], ["C", 0.1667, 0.3333, 0.426], ["C", 0.3333, 0.6667, 0.426], ["C", 0.3333, 0.1667, 0.426], ["C", 0.5, 0.5, 0.426], ["C", 0.6667, 0.8333, 0.426], ["C", 0.5, 1.0, 0.426], ["C", 0.6667, 0.3333, 0.426], ["C", 0.8333, 0.6667, 0.426], ["C", 0.8333, 0.1667, 0.426], ["Si", 1.0, 0.5, 0.3841], ["Si", 0.1667, 0.8333, 0.3841], ["Si", 0.0, 0.0, 0.3841], ["Si", 0.1667, 0.3333, 0.3841], ["Si", 0.3333, 0.6667, 0.3841], ["Si", 0.3333, 0.1667, 0.3841], ["Si", 0.5, 0.5, 0.3841], ["Si", 0.6667, 0.8333, 0.3841], ["Si", 0.5, 1.0, 0.3841], ["Si", 0.6667, 0.3333, 0.3841], ["Si", 0.8333, 0.6667, 0.3841], ["Si", 0.8333, 0.1667, 0.3841], ["C", 0.1667, 0.6667, 0.3701], ["C", 0.3333, 0.0, 0.3701], ["C", 0.1667, 0.1667, 0.3701], ["C", 0.3333, 0.5, 0.3701], ["C", 0.5, 0.8333, 0.3701], ["C", 0.5, 0.3333, 0.3701], ["C", 0.6667, 0.6667, 0.3701], ["C", 0.8333, 0.0, 0.3701], ["C", 0.6667, 0.1667, 0.3701], ["C", 0.8333, 0.5, 0.3701], ["C", 0.0, 0.8333, 0.3701], ["C", 0.0, 0.3333, 0.3701], ["H", 0.1667, 0.6667, 0.3464], ["H", 0.3333, 0.0, 0.3464], ["H", 0.1667, 0.1667, 0.3464], ["H", 0.3333, 0.5, 0.3464], ["H", 0.5, 0.8333, 0.3464], ["H", 0.5, 0.3333, 0.3464], ["H", 0.6667, 0.6667, 0.3464], ["H", 0.8333, 0.0, 0.3464], ["H", 0.6667, 0.1667, 0.3464], ["H", 0.8333, 0.5, 0.3464], ["H", 0.0, 0.8333, 0.3464], ["H", 0.0, 0.3333, 0.3464], ["Si", 0.9969, 0.5009, 0.0011], ["Si", 0.1574, 0.8294, 0.9972], ["Si", 0.9974, 0.0024, 0.9991], ["Si", 0.166, 0.3343, 0.0023], ["Si", 0.3259, 0.6624, 0.9982], ["Si", 0.3316, 0.1625, 0.0006], ["Si", 0.4951, 0.4987, 0.9982], ["Si", 0.6606, 0.8334, 0.9992], ["Si", 0.4934, 0.9947, 0.0004], ["Si", 0.6675, 0.3326, 0.0002], ["Si", 0.8287, 0.6689, 0.0007], ["Si", 0.8333, 0.1661, 0.0008], ["C", 0.1638, 0.6675, 0.0132], ["C", 0.328, 0.9951, 0.0136], ["C", 0.1656, 0.1664, 0.0145], ["C", 0.3323, 0.5007, 0.014], ["C", 0.4951, 0.8304, 0.0135], ["C", 0.4995, 0.3332, 0.0129], ["C", 0.6608, 0.6661, 0.013], ["C", 0.8288, 0.9974, 0.0135], ["C", 0.663, 0.1639, 0.0133], ["C", 0.8293, 0.5012, 0.014], ["C", 0.996, 0.8335, 0.0137], ["C", 0.9988, 0.3338, 0.0149], ["Si", 0.1667, 0.6675, 0.0552], ["Si", 0.3318, 0.9983, 0.0555], ["Si", 0.1664, 0.1661, 0.056], ["Si", 0.3337, 0.5006, 0.0557], ["Si", 0.499, 0.8325, 0.0555], ["Si", 0.5, 0.3337, 0.0554], ["Si", 0.6652, 0.6666, 0.0554], ["Si", 0.8323, 0.9989, 0.0555], ["Si", 0.6656, 0.1659, 0.0556], ["Si", 0.8325, 0.5005, 0.0559], ["Si", 0.9997, 0.8334, 0.0554], ["Si", 0.0001, 0.3335, 0.0562], ["C", 0.1667, 0.5, 0.0696], ["C", 0.3333, 0.8333, 0.0696], ["C", 0.1667, 1.0, 0.0696], ["C", 0.3333, 0.3333, 0.0696], ["C", 0.5, 0.6667, 0.0696], ["C", 0.5, 0.1667, 0.0696], ["C", 0.6667, 0.5, 0.0696], ["C", 0.8333, 0.8333, 0.0696], ["C", 0.6667, 1.0, 0.0696], ["C", 0.8333, 0.3333, 0.0696], ["C", 0.0, 0.6667, 0.0696], ["C", 0.0, 0.1667, 0.0696], ["Si", 0.1667, 0.5, 0.1116], ["Si", 0.3333, 0.8333, 0.1116], ["Si", 0.1667, 1.0, 0.1116], ["Si", 0.3333, 0.3333, 0.1116], ["Si", 0.5, 0.6667, 0.1116], ["Si", 0.5, 0.1667, 0.1116], ["Si", 0.6667, 0.5, 0.1116], ["Si", 0.8333, 0.8333, 0.1116], ["Si", 0.6667, 1.0, 0.1116], ["Si", 0.8333, 0.3333, 0.1116], ["Si", 0.0, 0.6667, 0.1116], ["Si", 0.0, 0.1667, 0.1116], ["C", 0.1667, 0.6667, 0.1256], ["C", 0.3333, 0.0, 0.1256], ["C", 0.1667, 0.1667, 0.1256], ["C", 0.3333, 0.5, 0.1256], ["C", 0.5, 0.8333, 0.1256], ["C", 0.5, 0.3333, 0.1256], ["C", 0.6667, 0.6667, 0.1256], ["C", 0.8333, 0.0, 0.1256], ["C", 0.6667, 0.1667, 0.1256], ["C", 0.8333, 0.5, 0.1256], ["C", 0.0, 0.8333, 0.1256], ["C", 0.0, 0.3333, 0.1256], ["Si", 0.1667, 0.6667, 0.1674], ["Si", 0.3333, 0.0, 0.1674], ["Si", 0.1667, 0.1667, 0.1674], ["Si", 0.3333, 0.5, 0.1674], ["Si", 0.5, 0.8333, 0.1674], ["Si", 0.5, 0.3333, 0.1674], ["Si", 0.6667, 0.6667, 0.1674], ["Si", 0.8333, 0.0, 0.1674], ["Si", 0.6667, 0.1667, 0.1674], ["Si", 0.8333, 0.5, 0.1674], ["Si", 0.0, 0.8333, 0.1674], ["Si", 0.0, 0.3333, 0.1674], ["C", 1.0, 0.5, 0.1812], ["C", 0.1667, 0.8333, 0.1812], ["C", 0.0, 0.0, 0.1812], ["C", 0.1667, 0.3333, 0.1812], ["C", 0.3333, 0.6667, 0.1812], ["C", 0.3333, 0.1667, 0.1812], ["C", 0.5, 0.5, 0.1812], ["C", 0.6667, 0.8333, 0.1812], ["C", 0.5, 1.0, 0.1812], ["C", 0.6667, 0.3333, 0.1812], ["C", 0.8333, 0.6667, 0.1812], ["C", 0.8333, 0.1667, 0.1812], ["Si", 1.0, 0.5, 0.2232], ["Si", 0.1667, 0.8333, 0.2232], ["Si", 0.0, 0.0, 0.2232], ["Si", 0.1667, 0.3333, 0.2232], ["Si", 0.3333, 0.6667, 0.2232], ["Si", 0.3333, 0.1667, 0.2232], ["Si", 0.5, 0.5, 0.2232], ["Si", 0.6667, 0.8333, 0.2232], ["Si", 0.5, 1.0, 0.2232], ["Si", 0.6667, 0.3333, 0.2232], ["Si", 0.8333, 0.6667, 0.2232], ["Si", 0.8333, 0.1667, 0.2232], ["C", 0.1667, 0.6667, 0.2371], ["C", 0.3333, 0.0, 0.2371], ["C", 0.1667, 0.1667, 0.2371], ["C", 0.3333, 0.5, 0.2371], ["C", 0.5, 0.8333, 0.2371], ["C", 0.5, 0.3333, 0.2371], ["C", 0.6667, 0.6667, 0.2371], ["C", 0.8333, 0.0, 0.2371], ["C", 0.6667, 0.1667, 0.2371], ["C", 0.8333, 0.5, 0.2371], ["C", 0.0, 0.8333, 0.2371], ["C", 0.0, 0.3333, 0.2371], ["H", 0.1667, 0.6667, 0.2609], ["H", 0.3333, 0.0, 0.2609], ["H", 0.1667, 0.1667, 0.2609], ["H", 0.3333, 0.5, 0.2609], ["H", 0.5, 0.8333, 0.2609], ["H", 0.5, 0.3333, 0.2609], ["H", 0.6667, 0.6667, 0.2609], ["H", 0.8333, 0.0, 0.2609], ["H", 0.6667, 0.1667, 0.2609], ["H", 0.8333, 0.5, 0.2609], ["H", 0.0, 0.8333, 0.2609], ["H", 0.0, 0.3333, 0.2609], ["O", 0.6216, 0.4337, 0.7477], ["N", 0.0078, 0.0134, 0.9614], ["N", 0.9187, 0.4181, 0.7504], ["N", 0.0025, 0.5041, 0.6461], ["Hf", 0.5734, 0.0153, 0.8073], ["O", 0.6037, 0.6276, 0.7968], ["Al", 0.1617, 0.4927, 0.6641], ["Al", 0.9971, 0.6744, 0.6636], ["O", 0.107, 0.6426, 0.8126], ["O", 0.7286, 0.1717, 0.9116], ["O", 0.6416, 0.5005, 0.9089], ["O", 0.8349, 0.1852, 0.6419], ["O", 0.1418, 0.6615, 0.8754], ["O", 0.3668, 0.8488, 0.8413], ["Al", 0.806, 0.0076, 0.8389], ["O", 0.8909, 0.4691, 0.9022], ["Al", 0.2779, 0.5496, 0.7338], ["Al", 0.2921, 0.2634, 0.6694], ["N", 0.6825, 0.2178, 0.6946], ["O", 0.1617, 0.0971, 0.688], ["O", 0.3263, 0.2602, 0.8563], ["O", 0.1904, 0.7898, 0.7076], ["O", 0.716, 0.848, 0.7511], ["Al", 0.7636, 0.4906, 0.8823], ["Hf", 0.7026, 0.2809, 0.7396], ["O", 0.6445, 0.3185, 0.8671], ["O", 0.9884, 0.0875, 0.8556], ["Al", 0.4789, 0.8174, 0.9421], ["Al", 0.6072, 0.763, 0.7183], ["Hf", 0.0491, 0.8901, 0.7726], ["O", 0.2473, 0.5883, 0.6971], ["N", 0.251, 0.9314, 0.7918], ["O", 0.5625, 0.881, 0.6997], ["Al", 0.5275, 0.4858, 0.7208], ["O", 0.6786, 0.8122, 0.6435], ["O", 0.6741, 0.3305, 0.9625], ["Al", 0.2763, 0.769, 0.7867], ["N", 0.4244, 0.8891, 0.9075], ["O", 0.3198, 0.6567, 0.6442], ["Al", 0.8306, 0.0294, 0.7655], ["Hf", 0.1438, 0.3133, 0.8473], ["O", 0.8425, 0.1763, 0.9653], ["N", 0.8616, 0.6458, 0.8567], ["N", 0.8023, 0.1381, 0.7378], ["N", 0.1417, 0.8329, 0.9589], ["O", 0.1247, 0.8837, 0.8494], ["N", 0.4669, 0.8213, 0.7883], ["O", 0.1808, 0.3319, 0.9656], ["Al", 0.2849, 0.1703, 0.8912], ["O", 0.5491, 0.1421, 0.77], ["O", 0.6399, 0.825, 0.9614], ["O", 0.9068, 0.7756, 0.8017], ["N", 0.6735, 0.6515, 0.6997], ["Hf", 0.3588, 0.7326, 0.8757], ["N", 0.4374, 0.161, 0.9063], ["Al", 0.1708, 0.172, 0.9496], ["O", 0.7698, 0.8276, 0.8472], ["Hf", 0.5806, 0.1069, 0.884], ["Al", 0.5561, 0.729, 0.7741], ["N", 0.3344, 0.1588, 0.9621], ["O", 0.516, 0.507, 0.6427], ["Hf", 0.2947, 0.4913, 0.932], ["Al", 0.7531, 0.6694, 0.8241], ["O", 0.4749, 0.9707, 0.9633], ["O", 0.9761, 0.8218, 0.6901], ["O", 0.2686, 0.5062, 0.8765], ["Al", 0.0489, 0.6222, 0.7292], ["O", 0.2262, 0.0232, 0.7417], ["Hf", 0.0532, 0.4671, 0.7871], ["N", 0.9039, 0.5475, 0.6967], ["O", 0.6718, 0.3243, 0.6444], ["N", 0.1717, 0.3288, 0.6484], ["N", 0.4962, 0.4967, 0.9588], ["O", 0.6529, 0.0163, 0.8529], ["N", 0.7746, 0.0514, 0.8017], ["O", 0.8649, 0.8029, 0.9129], ["O", 0.3699, 0.1882, 0.6443], ["O", 0.9936, 0.0312, 0.6415], ["O", 0.5009, 0.003, 0.6442], ["Al", 0.8469, 0.6711, 0.7118], ["O", 0.8246, 0.6906, 0.9638], ["Al", 0.3627, 0.1083, 0.7694], ["Hf", 0.8769, 0.3336, 0.9381], ["N", 0.1916, 0.6282, 0.7577], ["Al", 0.6666, 0.6543, 0.6587], ["Al", 0.2902, 0.9581, 0.8314], ["O", 0.9934, 0.333, 0.689], ["Al", 0.5275, 0.1628, 0.666], ["N", 0.3586, 0.2729, 0.7798], ["Al", 0.9836, 0.8461, 0.9458], ["Al", 0.1822, 0.2571, 0.7737], ["Al", 0.0481, 0.4753, 0.8862], ["Al", 0.5374, 0.4379, 0.784], ["O", 0.4909, 0.6815, 0.9128], ["O", 0.0206, 0.0691, 0.769], ["N", 0.1429, 0.3512, 0.804], ["N", 0.466, 0.6041, 0.7409], ["Al", 0.0449, 0.6887, 0.8454], ["O", 0.2672, 0.2841, 0.9173], ["O", 0.0777, 0.4012, 0.9187], ["Hf", 0.5124, 0.3237, 0.9385], ["N", 0.1735, 0.8193, 0.6478], ["Hf", 0.6595, 0.6699, 0.9334], ["Hf", 0.3393, 0.8243, 0.6752], ["Hf", 0.3179, 0.9747, 0.9349], ["Al", 0.5055, 0.2956, 0.8421], ["Al", 0.7176, 0.0603, 0.7015], ["O", 0.8323, 0.6615, 0.6432], ["O", 0.9605, 0.7226, 0.7442], ["Al", 0.84, 0.3761, 0.672], ["O", 0.1419, 0.9977, 0.9033], ["N", 0.3276, 0.6539, 0.9602], ["Al", 0.9821, 0.9735, 0.6776], ["O", 0.3889, 0.0327, 0.6901], ["O", 0.4601, 0.1157, 0.8339], ["O", 0.6196, 0.4342, 0.8181], ["O", 0.4099, 0.3542, 0.6977], ["O", 0.8742, 0.0472, 0.688], ["Al", 0.9738, 0.2999, 0.7282], ["Hf", 0.9548, 0.8781, 0.8728], ["Al", 0.2151, 0.9741, 0.7049], ["O", 0.1511, 0.3543, 0.7425], ["O", 0.9817, 0.4948, 0.9658], ["O", 0.9963, 0.366, 0.8546], ["Al", 0.9782, 0.1952, 0.6617]]}, "definitions": "The barrier for holes is the channel's valence edge less the insulator's, and that for electrons is the insulator's conduction edge less the channel's. By our own rule, the glass's valence edge passes over one filled level for every 20 anions, which in oxides usually puts it 0.2 to 0.7 eV under the highest, and with nitrogen can put it further. Its conduction edge passes over up to as many empty levels that are spread over fewer than ten atoms.", "run_times": ["r²SCAN and HSE06 on the channel's crystal (8 atoms): 8 s on 16 vCPUs (Intel Xeon).", "melt, quench and vibrations of the glass with PET-MAD, 6 runs (122 atoms): 1,788 to 2,610 s each on 4 vCPUs (AMD EPYC, Intel Xeon).", "r²SCAN relaxation of the glass in the DFT code, 6 runs (122 atoms): 153 to 693 s each on 16 vCPUs (AMD EPYC).", "levels of the glass in the DFT code, once with HSE06 and twice with dielectric-dependent PBE0, 6 runs (122 atoms): 315 to 506 s each on 16 vCPUs (AMD EPYC).", "melt and quench of the insulator on the channel with PET-MAD, 10 runs (293 atoms): 1,330 to 4,044 s each on 16 vCPUs (AMD EPYC).", "r²SCAN relaxation of the stack in the DFT code, 10 runs (389 atoms): 214 to 770 s each on 16 vCPUs (AMD EPYC, Intel Xeon)."]}